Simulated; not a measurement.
{"formula": "H2TeO4", "space_group": "Pc", "property": "spin–orbit splittings at the band edges", "method": {"name": "r²SCAN with spin–orbit coupling", "program": "dft", "known_error": "In our tests on 11 semiconductors with no atom heavier than tellurium, r²SCAN's split-off energies were typically 5% under the measured ones (in Carrier and Wei, arXiv:cond-mat/0403409), while its gaps are usually too narrow, and its spin splittings have had only one test against measurement (Sakano et al., arXiv:1205.3005)."}, "notes": ["The bands, and so the gap, were made self-consistent with spin–orbit coupling, with no atom moved.", "The remaining notes are on the crystal's structure and ground state.", "The gap in r²SCAN+rVV10 is typically 20 to 30% too narrow, by our tests."], "caution": "The crystal's structure or ground state is in some doubt; see the notes after the results.", "structure": {"cell": {"a": 5.722, "b": 4.855, "c": 5.223, "beta": 113.4}, "sites": [["H", "2a", 0, 0.0132, 0], ["H", "2a", 0.2137, 0.449, 0.7239], ["Te", "2a", 0.6054, 0.2494, 0.7185], ["O", "2a", 0.2646, 0.3891, 0.5739], ["O", "2a", 0.4922, 0.0645, 0.365], ["O", "2a", 0.7199, 0.4402, 0.0679], ["O", "2a", 0.9429, 0.1101, 0.8208]], "relaxed_in": "r²SCAN+rVV10", "starting_structure": "a calculated one from the Materials Project"}, "values": {"r²SCAN_gap_without_the_coupling_eV": 2.65, "r²SCAN_gap_with_the_coupling_eV": 2.65, "valence_top_at": "Γ", "conduction_bottom_at": "Γ", "valence_spin_splitting_meV": 0, "valence_spin_splitting_coefficient_α_eV_Å": "under 0.05", "conduction_spin_splitting_meV": 0, "conduction_spin_splitting_coefficient_α_eV_Å": "under 0.05"}, "ground_state": {"method": "r²SCAN+rVV10", "program": "dft", "energy_above_hull_meV_per_atom": 7, "magnetic_order": "none"}, "notes_on_the_results": {"notes": ["Without the coupling, neither edge is a threefold level that lies clear of the other bands, so no split-off energy is given.", "Spins at the valence edge: the band's two branches lie within 1 meV of each other. Near Γ they have no splitting that is linear in k, or one with a coefficient under 0.05 eV Å.", "Spins at the conduction edge: the band's two branches lie within 1 meV of each other. Near Γ they have no splitting that is linear in k, or one with a coefficient under 0.05 eV Å.", "The remaining notes are on the crystal's structure and ground state.", "The crystal lies 7 meV per atom above another structure of this formula, one from the Materials Project in space group P2_1/c."]}, "run_times": {"this_property": ["r²SCAN single point, 2 runs (14 atoms): 8 s (72 k-points) and 14 s (294 k-points) on 4 vCPUs.", "r²SCAN single point with band energies (14 atoms, 72 k-points, bands at 152 k-points): 14 s on 16 vCPUs (Intel Xeon).", "r²SCAN single point with band energies (14 atoms, 72 k-points, bands at 5 k-points): 8 s on 4 vCPUs (Intel Xeon).", "r²SCAN+SOC single point with band energies (14 atoms, 72 k-points, with a search for the band edges over many further k-points): 27 s on 16 vCPUs (Intel Xeon).", "Together these used 13 vCPU-minutes."]}}